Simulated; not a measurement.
{"material": "amorphous SiO₂/largely crystalline HfO₂ with an oxide layer of 50% Ba and 50% La, at 3.6×10¹⁴ cations/cm²", "family": "thinner and thicker dipole layers between amorphous silica and largely crystalline hafnia", "design": {"dopant": "La", "codopant": "Ba", "share": 50, "cations": 4}, "added_cations_1e14_per_cm2": {"Ba": 1.81, "La": 1.81}, "method": "Learned potentials made this structure. NEP89 quenched the two films, and PET-MAD relaxed them, and then, with every mass set to 25 u, melted the middle of the stack at 5000 K, held it at 3200 K for 4.5 ps, cooled it to 1400 K in 9 ps and then to 100 K, and relaxed it. r²SCAN at 500 eV (PAW, Γ point, dipole correction) then relaxed it for up to 12 steps, towards 0.12 eV/Å. Atoms tagged 0 stayed where the potentials put them, and those tagged 2 moved as one body. The undoped stacks' and crystalline oxides' values were calculated beforehand in the DFT code, with the same PAW files. A threshold shift is the vacuum step of a blank, which is the same stack with a layer of HfO₂, less this stack's. The blank's layer has as many cations as this one. What HSE06 adds to the blank is taken from a blank with eight. No cell was tested for whether bonds still join the silica to the hafnia.", "check_against_measurements": "At this dose the method failed its check. With La, Al and Y, mean shifts from the blank were 0.165 V off, where predicting no shift gives 0.166, though the three came out in the measured order. From the stack with no layer, which wasn't the check's zero, they were 0.05 V off. The measured values were interpolated or scaled from other doses, and the other elements and quantities are unchecked at this one. No measured shift was compared for Ba. Measured with La alone, in other stacks: −55 mV for each 10¹⁴/cm² (Suarez-Segovia et al., IEEE Electron Device Letters), and −0.35 V from a cap of unknown dose (Sato et al., VLSI Symposium 2008).", "limits": "There is no silicon channel, gate metal or fixed charge, and the layer was put at the interface by hand. The potentials have no explicit long-range electrostatics. PET-MAD's energies favour large dipoles more than r²SCAN's do, so it probably exaggerates differences between layers. The slab's free faces can set its gap. The melt's height is fixed by an assumed volume for each oxide, which the added thickness mostly repeats.", "note": "This is one small glass. Its step scatters from glass to glass by 0.6 to 1.2 V, depending on the layer, so only the mean of many is a prediction. A state's shares are as the DFT code divides it among the atoms, and another division would give other shares.", "zero_of_the_shifts": "The blank only adds HfO₂ to HfO₂, which should shift nothing, yet its vacuum step lies 0.21 ± 0.05 V from that of the stack with no layer, for an unknown cause. So the zero of these shifts is unsure by about that much, and those from the blank were mostly more negative than the measured ones.", "threshold_shift_of_all_cells_V": {"mean": -0.642, "standard_error": 0.069, "cells": 128, "mean_from_the_stack_with_no_layer": -0.429}, "r2SCAN": {"vacuum_step_hafnia_less_silica_eV": -0.251, "slab_gap_eV": 4.044, "highest_filled_state_shares": {"O": 0.95, "Si": 0.0, "Hf": 0.04, "Ba": 0.0, "La": 0.0}, "lowest_empty_state_shares": {"O": 0.64, "Si": 0.33, "Hf": 0.01, "Ba": 0.01, "La": 0.0}, "threshold_shift_V": -0.666, "largest_force_left_eV_per_angstrom": 0.075, "dopants": {"Ba": {"effective_coordination_number": 5.24, "oxygen_bond_angstrom": 2.708, "share_of_its_oxygens_on_Si": 0.69, "share_of_its_oxygens_on_Hf": 0.38}, "La": {"effective_coordination_number": 5.44, "oxygen_bond_angstrom": 2.428, "share_of_its_oxygens_on_Si": 0.83, "share_of_its_oxygens_on_Hf": 0.5}}, "Si_O_Si_bridges": 40, "oxygens_on_one_Si": 15, "O_O_bonds": 0}, "structure_from_the_learned_potentials": {"cell_angstrom": [10.5, 10.5, 28.0], "elements": "O Si O O O O O O Si Si O O O Si O O O Si O O Si O O O Si Si O Si Si Si Si O O O O O O Si Si O Si O Si O O O O O Si Si O O O Si O O O Si O O Si O Si O O Si Si O O O O O Hf O O O Hf O O O O O O O O O Hf O Hf O O O O O O O Hf O O O O O Hf O Hf O O O Hf O Hf Hf Hf O O O Hf O Hf Hf O O O Hf Hf O Hf O Hf O O Hf O O O Hf O Hf Hf Hf O Hf O O Ba La O O La O O Ba O", "tags": "110000110001111101010001101100011000100010010101110001001001010101101000212111222211222212122122111221111212222212121111211221222122111112122111111111111", "positions_angstrom": [[2.938, 2.403, 15.139], [0.516, 1.482, 9.08], [7.84, 9.416, 5.655], [8.157, 5.403, 7.444], [1.144, 0.239, 5.902], [3.814, 4.537, 5.642], [7.353, 8.899, 10.319], [6.811, 0.893, 9.655], [5.002, 1.686, 6.177], [2.759, 5.348, 6.605], [5.724, 2.92, 5.432], [5.206, 2.867, 10.254], [5.072, 9.396, 10.433], [6.17, 8.711, 11.54], [7.4, 4.946, 11.492], [9.638, 9.174, 12.802], [7.448, 3.324, 8.953], [9.019, 5.184, 11.387], [1.737, 1.59, 8.024], [2.161, 5.169, 13.057], [8.158, 5.497, 5.817], [0.932, 2.723, 5.704], [3.029, 6.828, 6.024], [9.341, 4.96, 9.776], [10.134, 8.067, 11.734], [9.995, 9.21, 8.707], [10.102, 8.707, 10.222], [3.155, 1.011, 15.932], [6.322, 9.556, 6.221], [4.019, 7.942, 6.639], [8.679, 4.283, 8.495], [5.377, 5.692, 9.926], [9.186, 6.758, 11.706], [1.177, 5.092, 6.504], [6.14, 9.698, 7.839], [0.122, 8.522, 5.659], [3.317, 10.194, 15.042], [4.744, 5.787, 8.501], [5.435, 4.437, 5.886], [9.903, 0.354, 8.757], [5.942, 5.613, 11.43], [5.652, 0.36, 5.561], [0.051, 3.935, 6.282], [5.898, 7.146, 11.978], [9.838, 3.474, 7.676], [3.292, 2.544, 12.133], [8.956, 8.503, 7.695], [2.647, 7.355, 14.304], [1.511, 6.582, 13.38], [6.171, 2.303, 9.107], [4.578, 7.365, 8.076], [5.369, 8.294, 5.807], [9.338, 4.465, 5.328], [9.881, 10.016, 14.242], [8.583, 6.984, 5.417], [2.973, 9.179, 6.548], [0.431, 2.12, 10.467], [1.333, 9.26, 6.506], [5.412, 1.902, 7.723], [5.895, 2.095, 12.734], [9.041, 8.372, 6.073], [6.416, 9.611, 12.811], [1.845, 1.586, 6.404], [8.435, 9.812, 15.106], [5.596, 4.886, 7.448], [4.801, 2.928, 11.885], [6.313, 9.838, 9.442], [3.397, 1.702, 5.995], [1.125, 7.54, 12.106], [3.217, 5.222, 8.188], [0.969, 8.95, 8.062], [6.674, 5.241, 5.187], [6.458, 7.804, 22.386], [0.885, 4.024, 15.491], [10.414, 6.065, 22.76], [3.911, 6.104, 19.161], [2.327, 8.55, 15.82], [1.095, 2.667, 18.689], [2.356, 9.561, 22.807], [5.161, 9.553, 22.756], [2.675, 4.306, 20.983], [10.455, 4.317, 20.796], [1.191, 7.284, 16.967], [4.014, 2.58, 19.16], [2.357, 6.056, 22.801], [7.93, 0.807, 20.995], [6.456, 0.804, 22.383], [7.602, 9.558, 22.813], [2.083, 3.321, 16.96], [10.461, 0.808, 20.8], [9.523, 0.802, 17.155], [10.407, 2.568, 22.75], [2.68, 0.806, 20.992], [6.775, 8.132, 17.548], [5.211, 7.798, 20.798], [7.933, 7.811, 21.002], [8.318, 9.48, 17.097], [3.758, 4.282, 17.043], [4.402, 9.643, 19.1], [5.204, 4.303, 20.79], [2.35, 2.56, 22.802], [6.998, 0.405, 17.671], [5.213, 1.035, 18.631], [9.296, 9.408, 18.989], [10.174, 4.168, 18.821], [10.463, 7.822, 20.807], [9.229, 7.499, 17.025], [7.927, 4.312, 20.99], [3.795, 6.055, 21.273], [7.598, 2.558, 22.801], [9.045, 6.061, 21.286], [1.207, 4.31, 22.38], [0.064, 5.756, 16.14], [5.21, 0.8, 20.795], [1.117, 5.006, 17.785], [5.16, 6.049, 22.752], [4.952, 7.766, 18.541], [8.977, 4.54, 17.093], [0.153, 7.891, 18.647], [7.648, 6.219, 17.723], [5.156, 2.556, 22.749], [10.125, 1.036, 13.739], [6.452, 6.042, 19.21], [1.213, 7.811, 22.39], [1.207, 0.81, 22.384], [3.956, 7.893, 16.836], [3.796, 9.557, 21.278], [7.603, 6.054, 22.811], [9.04, 2.561, 21.276], [9.749, 4.084, 12.265], [10.412, 9.569, 22.771], [3.791, 2.557, 21.272], [1.346, 9.464, 18.554], [6.2, 5.238, 16.826], [9.086, 2.498, 19.132], [7.966, 2.252, 17.205], [0.556, 9.384, 15.15], [6.453, 4.305, 22.378], [0.422, 0.741, 18.576], [9.049, 9.561, 21.29], [2.681, 7.809, 20.995], [5.106, 4.456, 18.548], [1.952, 1.109, 17.034], [9.37, 6.102, 19.189], [4.477, 5.442, 14.876], [1.327, 3.01, 13.186], [7.331, 2.159, 15.402], [6.419, 2.812, 18.354], [6.003, 0.58, 14.538], [4.582, 1.084, 16.717], [5.021, 4.581, 12.275], [8.468, 1.714, 11.916], [0.176, 6.459, 14.324]]}, "structure_after_r2SCAN": {"cell_angstrom": [10.5, 10.5, 28.0], "elements": "O Si O O O O O O Si Si O O O Si O O O Si O O Si O O O Si Si O Si Si Si Si O O O O O O Si Si O Si O Si O O O O O Si Si O O O Si O O O Si O O Si O Si O O Si Si O O O O O Hf O O O Hf O O O O O O O O O Hf O Hf O O O O O O O Hf O O O O O Hf O Hf O O O Hf O Hf Hf Hf O O O Hf O Hf Hf O O O Hf Hf O Hf O Hf O O Hf O O O Hf O Hf Hf Hf O Hf O O Ba La O O La O O Ba O", "tags": "110000110001111101010001101100011000100010010101110001001001010101101000212111222211222212122122111221111212222212121111211221222122111112122111111111111", "positions_angstrom": [[2.946, 2.668, 14.911], [0.495, 1.502, 9.073], [7.84, 9.416, 5.655], [8.157, 5.403, 7.444], [1.144, 0.239, 5.902], [3.814, 4.537, 5.642], [7.263, 8.85, 10.34], [6.799, 0.88, 9.662], [5.002, 1.686, 6.177], [2.759, 5.348, 6.605], [5.724, 2.92, 5.432], [5.192, 2.9, 10.175], [5.0, 9.417, 10.41], [6.056, 8.696, 11.536], [7.39, 4.992, 11.512], [9.701, 9.279, 12.713], [7.448, 3.324, 8.953], [8.998, 5.286, 11.367], [1.737, 1.59, 8.024], [2.262, 5.32, 12.853], [8.158, 5.497, 5.817], [0.932, 2.723, 5.704], [3.029, 6.828, 6.024], [9.307, 5.019, 9.764], [10.136, 8.129, 11.688], [9.995, 9.21, 8.707], [10.016, 8.713, 10.187], [3.11, 1.261, 15.681], [6.322, 9.556, 6.221], [4.019, 7.942, 6.639], [8.679, 4.283, 8.495], [5.431, 5.694, 9.889], [9.155, 6.843, 11.725], [1.177, 5.092, 6.504], [6.14, 9.698, 7.839], [0.122, 8.522, 5.659], [3.283, 10.452, 14.78], [4.744, 5.787, 8.501], [5.435, 4.437, 5.886], [9.903, 0.354, 8.757], [5.911, 5.601, 11.408], [5.652, 0.36, 5.561], [0.051, 3.935, 6.282], [5.782, 7.122, 11.97], [9.838, 3.474, 7.676], [3.193, 2.56, 11.893], [8.956, 8.503, 7.695], [2.75, 7.59, 14.01], [1.629, 6.739, 13.146], [6.182, 2.288, 9.093], [4.578, 7.365, 8.076], [5.369, 8.294, 5.807], [9.338, 4.465, 5.328], [9.93, 10.206, 14.076], [8.583, 6.984, 5.417], [2.973, 9.179, 6.548], [0.349, 2.229, 10.408], [1.333, 9.26, 6.506], [5.412, 1.902, 7.723], [5.755, 2.045, 12.635], [9.041, 8.372, 6.073], [6.262, 9.537, 12.846], [1.845, 1.586, 6.404], [8.452, 10.059, 14.87], [5.596, 4.886, 7.448], [4.716, 2.918, 11.774], [6.277, 9.83, 9.452], [3.397, 1.702, 5.995], [1.17, 7.633, 11.857], [3.217, 5.222, 8.188], [0.969, 8.95, 8.062], [6.674, 5.241, 5.187], [6.458, 8.106, 22.098], [0.9, 4.268, 15.295], [10.415, 6.368, 22.471], [3.941, 6.406, 18.867], [2.381, 8.754, 15.538], [1.1, 2.947, 18.449], [2.356, 9.864, 22.518], [5.161, 9.855, 22.467], [2.675, 4.608, 20.694], [10.456, 4.619, 20.508], [1.268, 7.543, 16.742], [4.016, 2.876, 18.854], [2.357, 6.358, 22.512], [7.931, 1.109, 20.707], [6.457, 1.107, 22.094], [7.603, 9.86, 22.524], [2.131, 3.596, 16.747], [10.462, 1.111, 20.511], [9.517, 1.093, 16.876], [10.407, 2.871, 22.462], [2.681, 1.109, 20.703], [6.807, 8.417, 17.287], [5.212, 8.101, 20.509], [7.934, 8.114, 20.713], [8.345, 9.76, 16.864], [3.789, 4.592, 16.779], [4.425, 9.93, 18.818], [5.204, 4.605, 20.502], [2.351, 2.863, 22.513], [6.967, 0.683, 17.295], [5.233, 1.328, 18.359], [9.304, 9.722, 18.726], [10.181, 4.44, 18.544], [10.464, 8.125, 20.518], [9.282, 7.798, 16.762], [7.928, 4.615, 20.701], [3.795, 6.358, 20.985], [7.598, 2.86, 22.513], [9.046, 6.364, 20.997], [1.207, 4.612, 22.091], [0.107, 6.023, 15.915], [5.21, 1.102, 20.506], [1.151, 5.277, 17.552], [5.16, 6.351, 22.463], [4.991, 8.06, 18.276], [8.999, 4.812, 16.809], [0.192, 8.193, 18.386], [7.683, 6.516, 17.461], [5.156, 2.859, 22.46], [10.201, 1.206, 13.55], [6.485, 6.338, 18.942], [1.213, 8.114, 22.101], [1.208, 1.112, 22.096], [4.035, 8.177, 16.537], [3.797, 9.859, 20.99], [7.603, 6.356, 22.522], [9.041, 2.864, 20.988], [9.742, 4.216, 12.258], [10.413, 9.872, 22.482], [3.792, 2.859, 20.983], [1.343, 9.772, 18.347], [6.265, 5.489, 16.57], [9.087, 2.776, 18.839], [7.983, 2.544, 16.886], [0.58, 9.607, 15.024], [6.453, 4.608, 22.09], [0.4, 1.04, 18.321], [9.05, 9.864, 21.002], [2.682, 8.111, 20.706], [5.144, 4.744, 18.27], [1.914, 1.373, 16.775], [9.381, 6.39, 18.9], [4.562, 5.716, 14.653], [1.318, 3.155, 13.021], [7.388, 2.39, 15.075], [6.431, 3.077, 18.059], [5.988, 0.643, 14.491], [4.534, 1.32, 16.473], [4.989, 4.544, 12.202], [8.358, 1.998, 12.021], [0.303, 6.694, 14.101]]}, "run_times": ["melt and quench of 2 cells with the learned potential PET-MAD, 64 runs (153 atoms): 1,863 to 4,908 s each on 4 vCPUs (AMD EPYC, Intel Xeon).", "r²SCAN relaxation, 128 runs (153 atoms): 119 to 816 s each on 16 vCPUs (AMD EPYC, Intel Xeon).", "HSE06 single point, 4 runs (153 atoms): 329 to 444 s each on 16 vCPUs (AMD EPYC)."]}